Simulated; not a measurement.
{"formula": "ZnSnP2O7", "space_group": "P-1", "property": "band gap", "method": {"name": "HSE06, without phonons or spin–orbit coupling, but for the values that name the coupling", "program": "dft", "known_error": "In our tests on crystals other than halides to which it gave 4 to 6 eV, HSE06 missed 14 measured band gaps by 0.4 eV on average, nearly always too narrow, and 28 edges of absorption by as much, either way."}, "notes": ["HSE06's band edges were sought on its k-mesh, at points where the ground state's bands lie at or near their edges, and where its own levels pointed to a narrower gap. So a place that symmetry doesn't fix is usually taken from those bands, and is only rough.", "The change that spin–orbit coupling makes to the gap is from HSE06 made self-consistent with it.", "Coordinates of k are in the reciprocal axes of the conventional cell."], "caution": "The crystal's structure or ground state is in some doubt; see the notes after the results.", "values": {"band_gap_eV": 4.27, "gap_type": "indirect", "valence_top_at": "near k = (0.27, 0.4, 0.09)", "conduction_bottom_at": "Γ", "least_direct_gap_eV": 4.34, "least_direct_gap_at": "Γ", "band_gap_with_spin_orbit_eV": 4.25, "least_direct_gap_with_spin_orbit_eV": 4.32}, "structure": {"cell": {"a": 6.676, "b": 6.627, "c": 6.896, "alpha": 87.35, "beta": 81.29, "gamma": 65.32}, "sites": [["Zn", "2i", 0.1002, 0.3345, 0.3136], ["Sn", "2i", 0.2406, 0.8968, 0.843], ["P", "2i", 0.2491, 0.7649, 0.3827], ["P", "2i", 0.328, 0.3376, 0.8708], ["O", "2i", 0.1124, 0.624, 0.4182], ["O", "2i", 0.1161, 0.9976, 0.3102], ["O", "2i", 0.1416, 0.5659, 0.854], ["O", "2i", 0.3211, 0.1685, 0.7352], ["O", "2i", 0.3463, 0.2655, 0.0845], ["O", "2i", 0.3644, 0.7656, 0.5553], ["O", "2i", 0.4428, 0.6354, 0.205]], "relaxed_in": "r²SCAN", "starting_structure": "a calculated one from the Materials Project"}, "ground_state": {"method": "r²SCAN", "program": "dft", "energy_above_hull_meV_per_atom": 53, "band_gap_eV": 3.45, "band_gap_with_spin_orbit_eV": 3.45, "magnetic_order": "none"}, "notes_on_the_results": {"notes": ["The remaining notes are on the crystal's structure and ground state.", "Another structure of this formula, one from the Materials Project in space group P2_1/c, lies 21 meV per atom below the crystal."]}, "run_times": {"this_property": ["HSE06 single point with band energies, 2 runs (22 atoms): 13 s (18 k-points, bands at 1 k-point) and 16 s (3×3×3 k-mesh, bands at 8 k-points) on 16 vCPUs (AMD EPYC).", "HSE06+SOC single point with band energies (22 atoms, 18 k-points, bands at 1 k-point): 2.1 min on 32 vCPUs (Intel Xeon).", "Together these used 75 vCPU-minutes."]}}